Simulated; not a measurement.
{"formula": "C20H10BF2N3S4", "space_group": "P-1", "property": "point defect", "of": {"defect": "Cl on F's site", "site": ["F", "2i", 0.0902, 0.8173, 0.1383]}, "method": {"name": "HSE06 supercell at one k-point, with the atoms held where r²SCAN+rVV10 left them after a search in PBEsol, and corrected for its size", "program": "VASP 6.6.1, with our DFT code for the band gap and the permittivities, and pydefect 0.10.1 for the correction"}, "notes": ["Charges from +2 to −2 were calculated, in a supercell of 160 atoms whose images lie 12.6 Å apart. There, at one mean-value k-point, away from Γ, VASP relaxed 15 defect structures with PBEsol, and then, with r²SCAN+rVV10, the best at each charge that the defect held. A relaxation stops, often at its first step in the second functional, once it is predicted to gain under 4 meV more in the first or 8 meV in the second, and that gain is counted. One that runs out of steps may have up to 50 meV left. The size correction (after Kumagai and Oba) uses a static permittivity of 3.0 to 4.6 by axis. Of two sites it is on the one that is lowest at a charge of 0, by 0.03 eV in PBEsol. Its other charges were started only there, and on another site its levels may differ.", "VASP then ran HSE06 on one of the defect's structures and on the perfect cell, with the atoms held. Those are the states that were stable in r²SCAN or might become so, and the hybrid hasn't tested any other charge. The valence-band top is the perfect cell's highest level, moved by r²SCAN's step from its k-point to the true top, and the gap of 2.4 eV is HSE06's by our DFT code.", "An electron that might trap itself beside it wasn't sought. Only the nearest neighbours are listed, so longer bonds may be left out."], "caution": "The crystal's structure or ground state is in some doubt; see the notes after the results.", "structure": {"cell": {"a": 7.409, "b": 11.928, "c": 11.904, "alpha": 64.96, "beta": 84.01, "gamma": 77.34}, "sites": [["C", "2i", 0.049, 0.4396, 0.2525], ["C", "2i", 0.0779, 0.3853, 0.1658], ["C", "2i", 0.1231, 0.293, 0.0117], ["C", "2i", 0.2055, 0.4762, 0.2662], ["C", "2i", 0.2123, 0.9823, 0.7259], ["C", "2i", 0.2243, 0.1115, 0.6675], ["C", "2i", 0.2325, 0.5267, 0.3531], ["C", "2i", 0.2409, 0.3395, 0.5668], ["C", "2i", 0.2458, 0.4682, 0.4829], ["C", "2i", 0.2586, 0.9805, 0.2328], ["C", "2i", 0.2553, 0.3805, 0.1131], ["C", "2i", 0.2627, 0.931, 0.8476], ["C", "2i", 0.2793, 0.6564, 0.4268], ["C", "2i", 0.2842, 0.0379, 0.3081], ["C", "2i", 0.2887, 0.7834, 0.4037], ["C", "2i", 0.2813, 0.328, 0.0245], ["C", "2i", 0.2809, 0.1565, 0.7462], ["C", "2i", 0.2877, 0.2857, 0.69], ["C", "2i", 0.3149, 0.9636, 0.4339], ["C", "2i", 0.3161, 0.835, 0.4837], ["H", "2i", 0.0777, 0.5492, 0.6955], ["H", "2i", 0.0991, 0.2519, 0.9507], ["H", "2i", 0.1664, 0.9295, 0.6833], ["H", "2i", 0.2341, 0.0318, 0.1343], ["H", "2i", 0.2686, 0.8353, 0.9155], ["H", "2i", 0.2817, 0.1383, 0.2683], ["H", "2i", 0.3286, 0.3388, 0.7342], ["H", "2i", 0.3384, 0.0067, 0.4935], ["H", "2i", 0.34, 0.7749, 0.5811], ["H", "2i", 0.4074, 0.3165, 0.9728], ["B", "2i", 0.2491, 0.7742, 0.205], ["N", "2i", 0.2558, 0.6471, 0.3195], ["N", "2i", 0.2621, 0.8568, 0.2806], ["N", "2i", 0.2751, 0.5518, 0.5272], ["S", "2i", 0.0567, 0.6759, 0.8946], ["S", "2i", 0.1838, 0.2305, 0.5207], ["S", "2i", 0.324, 0.0375, 0.8917], ["S", "2i", 0.3892, 0.4442, 0.1715], ["F", "2i", 0.0902, 0.8173, 0.1383], ["F", "2i", 0.403, 0.7764, 0.1278]], "relaxed_in": "r²SCAN+rVV10", "starting_structure": "a measured one from the Crystallography Open Database"}, "values": {"host_band_gap_eV": 2.39, "stable_charges": [0], "transition_levels": []}, "ground_state": {"method": "r²SCAN+rVV10", "program": "our DFT code", "energy_above_hull_meV_per_atom": 246, "magnetic_order": "none"}, "notes_on_the_results": {"notes": ["The defect is neutral at every Fermi level, with no level found in the gap. No positive state was found to be stable in the gap. No negative state was found to be stable in the gap.", "Counting from the valence-band top, the study from r²SCAN+rVV10's energies, in the same gap, has no level in the gap.", "At a charge of 0, it has 1 B at 1.81 Å, where F had 1 B at 1.37 Å, and lies 0.3 Å off the site.", "The remaining notes are on the crystal's structure and ground state.", "In our tests on crystals of molecules, so narrow a gap in r²SCAN+rVV10 was typically 25 to 40% narrower than HSE06's, which may itself be too narrow."], "on_the_method": {"known_error": "This sort of defect wasn't checked systematically, but donors' levels deeper than 0.1 eV were 0.3 eV from measured ones on average, and anion vacancies' 0.5 eV."}}, "run_times": {"this_property": ["Our DFT code, r²SCAN single point, 2 runs (80 atoms): 18 s (45 k-points) and 25 s (12 k-points) on 16 vCPUs.", "Our DFT code, r²SCAN single point with band energies, 3 runs (80 atoms): from 16 s (24 k-points, bands at 4 k-points) to 48 s (12 k-points, bands at 45 k-points) on 16 vCPUs, summing to 1.7 min.", "Our DFT code, HSE06 single point with band energies (80 atoms, 8 k-points, bands at 2 k-points): 6.6 min on 32 vCPUs (Intel Xeon).", "Our DFT code, r²SCAN DFPT Γ-point phonons, permittivity and Born charges with their ground state (80 atoms, 24 k-points, further k-points of its own for the field's response): 16 min on 16 vCPUs (Intel Xeon).", "pydefect, finite-size charge corrections, 11 runs: 2 s each on 4 vCPUs, summing to 22 s.", "Its runs, timed or not, include those on the perfect crystal, and the semilocal search for the defect's structures."]}}